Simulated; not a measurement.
{"formula": "Nd2Be2SiO7", "space_group": "P-42_1m", "property": "electronic permittivity and Born charges", "method": {"name": "HSE06 perturbation theory, with the ions held, on the structure from r²SCAN", "program": "our DFT code", "known_error": "In our tests of HSE06 on 19 crystals without moments, the electronic permittivity was typically 2% from the measured one, and at worst 35% too low, but no tested crystal had 4f in the core."}, "notes": ["The indices and the reflectance, at normal incidence, hold well below the gap and above the vibrations, and the polarisability is by Clausius and Mossotti's relation. A single permittivity is a mean over directions, and the single index and the reflectance follow from the mean electronic permittivity. The principal indices are listed lowest first, and the birefringence is their spread.", "Tensors have x along a and y in the plane of a and b, and a Born tensor is that of the atom at its site's listed position, with a row for each direction of the field. An element's sites are numbered in the structure's order.", "The structure's stability wasn't tested in HSE06.", "The remaining notes are on the crystal's structure and ground state.", "Nd is calculated as trivalent, with its 4f electrons held in the core, so their moment and levels are left out. Its PAW file is pslibrary's, regenerated with an added f projector that was set by agreement with VASP.", "The gap in r²SCAN is usually too narrow, but the 4f levels that are left out, above all Pr's and Tb's, can really lie inside a wide gap, and make the real one narrower still."], "structure": {"cell": {"a": 7.471, "c": 4.872}, "sites": [["Nd", "4e", 0.1604, 0.6604, 0.494], ["Be", "4e", 0.365, 0.865, 0.0359], ["Si", "2a", 0, 0, 0], ["O", "2c", 0, 0.5, 0.8312], ["O", "4e", 0.3592, 0.8592, 0.7128], ["O", "8f", 0.0766, 0.1641, 0.8103]], "relaxed_in": "r²SCAN", "starting_structure": "a measured one from the Crystallography Open Database"}, "values": {"electronic_permittivity": 3.34, "refractive_index": 1.83, "principal_refractive_indices": [1.802, 1.839, 1.839], "birefringence": 0.037, "reflectance_below_the_gap": 0.086, "electronic_polarisability_Å3_per_formula_unit": 14.2, "electronic_permittivity_tensor": [[3.38, 0, 0], [0, 3.38, 0], [0, 0, 3.25]], "born_charges_e": [{"site": "Nd", "mean": 3.82, "tensor": [[3.94, 0.5, -0.01], [0.5, 3.94, -0.01], [-0.16, -0.16, 3.57]]}, {"site": "Be", "mean": 1.85, "tensor": [[1.72, -0.03, 0.01], [-0.03, 1.72, 0.01], [0.14, 0.14, 2.12]]}, {"site": "Si", "mean": 3.39, "tensor": [[3.44, 0.11, 0], [-0.11, 3.44, 0], [0, 0, 3.3]]}, {"site": "O1", "mean": -2.13, "tensor": [[-2.08, 0.07, 0], [0.07, -2.08, 0], [0, 0, -2.22]]}, {"site": "O2", "mean": -2.25, "tensor": [[-2.22, -0.3, -0.02], [-0.3, -2.22, -0.02], [-0.02, -0.02, -2.31]]}, {"site": "O3", "mean": -2.03, "tensor": [[-1.92, -0.23, 0.29], [-0.16, -2.2, 0.25], [0.26, 0.33, -1.96]]}]}, "ground_state": {"method": "r²SCAN", "program": "our DFT code", "energy_above_hull_meV_per_atom": 0, "magnetic_order_without_4f_moments": "none"}, "run_times": {"this_property": ["Our DFT code, HSE06 single point (24 atoms, 8 k-points): 49 s on 16 vCPUs (Intel Xeon).", "Our DFT code, HSE06 DFPT permittivity and Born charges with their ground state (24 atoms, 8 k-points): 2.8 min on 16 vCPUs (Intel Xeon).", "Together these used 57 vCPU-minutes."]}}